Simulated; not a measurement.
{"formula": "C8H16N2O8S2", "space_group": "P-1", "property": "spin–orbit splittings at the band edges", "method": {"name": "r²SCAN with spin–orbit coupling", "program": "dft", "known_error": "In our tests on 11 semiconductors with no atom heavier than tellurium, r²SCAN's split-off energies were typically 5% under the measured ones (in Carrier and Wei, arXiv:cond-mat/0403409), while its gaps are usually too narrow, and its spin splittings have had only one test against measurement (Sakano et al., arXiv:1205.3005)."}, "notes": ["The bands, and so the gap, were made self-consistent with spin–orbit coupling, with no atom moved.", "The crystal has an inversion, which with time reversal keeps every level twofold, so no band's spins are split.", "Coordinates of k are in the reciprocal axes of the conventional cell.", "The remaining notes are on the crystal's structure and ground state.", "In a crystal of molecules, the gap in r²SCAN+rVV10 was typically 35 to 45% narrower than by G₀W₀ in our tests."], "values": {"r²SCAN_gap_without_the_coupling_eV": 3.66, "r²SCAN_gap_with_the_coupling_eV": 3.66, "valence_top_at": "zone-boundary point k = (0.5, 0.5, 0.5)", "conduction_bottom_at": "zone-boundary point k = (0.5, 0.5, 0)", "valence_spin_splitting_meV": 0, "valence_spin_splitting_coefficient_α_eV_Å": 0, "conduction_spin_splitting_meV": 0, "conduction_spin_splitting_coefficient_α_eV_Å": 0}, "structure": {"cell": {"a": 5.23, "b": 6.452, "c": 10.194, "alpha": 88.34, "beta": 77.26, "gamma": 70.9}, "sites": [["C", "2i", 0.0484, 0.0066, 0.2218], ["C", "2i", 0.069, 0.1951, 0.1321], ["C", "2i", 0.1348, 0.4141, 0.5132], ["C", "2i", 0.3264, 0.8825, 0.2554], ["H", "2i", 0.0062, 0.1141, 0.8297], ["H", "2i", 0.1223, 0.3143, 0.1847], ["H", "2i", 0.1532, 0.7766, 0.6128], ["H", "2i", 0.1695, 0.0323, 0.5828], ["H", "2i", 0.2327, 0.1301, 0.0425], ["H", "2i", 0.2626, 0.4585, 0.8938], ["H", "2i", 0.3651, 0.8677, 0.6756], ["H", "2i", 0.5037, 0.6693, 0.3761], ["O", "2i", 0.2265, 0.2319, 0.4508], ["O", "2i", 0.2395, 0.4755, 0.5992], ["O", "2i", 0.3056, 0.7623, 0.3599], ["O", "2i", 0.4551, 0.1107, 0.8148], ["N", "2i", 0.1724, 0.9145, 0.654], ["S", "2i", 0.2598, 0.6637, 0.9164]], "relaxed_in": "r²SCAN+rVV10", "starting_structure": "a measured one from the Crystallography Open Database"}, "ground_state": {"method": "r²SCAN+rVV10", "program": "dft", "energy_above_hull_meV_per_atom": 130, "magnetic_order": "none"}, "notes_on_the_results": {"notes": ["Without the coupling, neither edge is a threefold level that lies clear of the other bands, so no split-off energy is given."]}, "run_times": {"this_property": ["r²SCAN single point, 2 runs (36 atoms): 6 s (32 k-points) and 12 s (140 k-points) on 16 vCPUs (AMD EPYC).", "r²SCAN single point with band energies, 2 runs (36 atoms, 32 k-points): 6 s (bands at 30 k-points) and 12 s (bands at 132 k-points) on 16 vCPUs (AMD EPYC).", "r²SCAN+SOC single point with band energies (36 atoms, 32 k-points, with a search for the band edges over many further k-points): 14 s on 16 vCPUs (AMD EPYC).", "Together these used 13 vCPU-minutes."]}}